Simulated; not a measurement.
{"formula": "BaPt2Al5", "space_group": "Immm", "property": "electron–phonon coupling and superconductivity", "method": {"name": "Harmonic phonons and their coupling to the electrons by linear response in PBEsol, with spin–orbit coupling, and then the isotropic Eliashberg equations, with an assumed μ* of 0.13, the conventional value (arXiv:cond-mat/9604124), which we take at the phonons' root mean square energy", "program": "dft", "known_error": "In our tests on 11 heavy superconductors it gave 0.4 to 3.4 times the measured transition temperatures, and typically 0.8 times."}, "notes": ["The mesh of phonons stands for a supercell 11 Å wide. The electrons' smearing of 0.4 eV, with which the phonons were calculated, can hide a weak charge-density wave. For the sums over the Fermi surface, the phonons and their coupling were interpolated onto a much denser mesh.", "Our own script gets the gap at 0 K, which is Δ and not 2Δ, from the isotropic transition by Mitrović's fit, the coherence length from that gap, and the penetration depth from λ and the plasma energy, as means over directions for a crystal without defects.", "It's in PBEsol since we don't run r²SCAN's linear response with spin–orbit coupling."], "caution": "Some of these results are doubtful; see the notes after them.", "values": {"electron_phonon_coupling_lambda": 0.4, "lambda_by_the_element_that_moves": {"Ba": 0.07, "Pt": 0.11, "Al": 0.22}, "three_lowest_branches_share_of_lambda_percent": 20, "most_strongly_coupled_share_of_the_zone_that_gives_half_of_lambda_percent": 44, "superconducting_temperature_K": 0.3, "superconducting_temperature_at_other_mu_star_K": {"0.10": 0.7, "0.16": 0.1}, "superconducting_temperature_anisotropic_K": 0.38, "superconducting_temperature_by_mcmillans_formula_K": 0.36, "superconducting_temperature_by_allen_and_dynes_formula_K": 0.36, "superconducting_gap_meV": 0.046, "london_penetration_depth_nm": 52, "coherence_length_nm": 2200, "sommerfeld_coefficient_with_phonon_enhancement_mJ_per_K2_per_mol_of_formula_units": 8.8, "states_of_both_spins_at_fermi_level_per_eV_per_atom": 0.33, "plasma_energy_eV": 4.5, "root_mean_square_fermi_speed_1e6_m_per_s": 0.67, "coupling_weighted_logarithmic_mean_phonon_energy_meV": 15, "coupling_weighted_root_mean_square_phonon_energy_meV": 20, "lambda_times_mean_square_phonon_energy_meV2": 170, "phonon_energy_below_which_half_of_lambda_lies_meV": 15, "highest_phonon_energy_meV": 57}, "structure": {"cell": {"a": 4.209, "b": 7.301, "c": 10.401}, "sites": [["Ba", "2a", 0, 0, 0], ["Pt", "4j", 0.5, 0, 0.2713], ["Al", "2d", 0.5, 0, 0.5], ["Al", "8l", 0, 0.1888, 0.3355]], "relaxed_in": "r²SCAN", "starting_structure": "a calculated one from the Open Quantum Materials Database"}, "ground_state": {"method": "r²SCAN", "program": "dft", "energy_above_hull_meV_per_atom": 0, "magnetic_order": "none"}, "notes_on_the_results": {"notes": ["The values aren't for the structure given, but for the one to which it relaxes again in PBEsol without spin–orbit coupling, where its volume is 2.0% smaller.", "The density of states is averaged over much less than 0.1 eV, and a mean over that range differs from it.", "The anisotropic transition temperature is from equations that let the gap vary over the Fermi surface, and follow the density of states away from the Fermi level. At a quarter of that temperature, the middle 90% of the states at the Fermi level have gaps of 0.033 to 0.073 meV, a spread of 73% of their mean. With a transition under 1 K, that spread is unsure, and isn't among the values.", "With an eighth of the points on the mesh for the Fermi surface, λ comes out within 1%, and the transition within 0.1 K. The full mesh's density of states is within 3% of the converged one. The phonons' own mesh wasn't refined. At q = (0, 0.5, 0.5) and q = (0.5, 0.5, 0) in the reciprocal axes of the cell that is given, where a distortion would double the primitive cell, the phonons are merely interpolated, so an instability there could be missed."]}, "run_times": {"this_property": ["PBEsol single point, 2 runs (8 atoms): 6 s (72 k-points) and 12 s (576 k-points) on 4 vCPUs (Intel Xeon).", "PBEsol relaxation (8 atoms, 288 k-points, 6 steps): 18 s on 4 vCPUs (Intel Xeon).", "PBEsol+SOC DFPT electron–phonon coupling with its ground state, Boltzmann resistivity and Eliashberg equations (8 atoms, 432 k-points, 16-point q-mesh, 8,192-point fine k- and q-mesh): 5.1 h on 60 vCPUs (Intel Xeon).", "Together these used 306 vCPU-hours."]}}